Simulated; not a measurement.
{"formula": "Fr4CrTe4", "space_group": "I-42m", "property": "magnetic ordering temperature, exchange couplings and magnons", "method": {"name": "r²SCAN+rVV10 fit to collinear orders' energies, with a classical Monte Carlo", "program": "The DFT code and UppASD 6.0.2", "known_error": "On insulators in our tests, it came within a quarter of the measured ordering temperature for 8 of 17, and was mostly too high."}, "notes": ["The couplings are from the energies of collinear orders, with the relaxed crystal held. 10 runs were made, in cells of up to 36 atoms. The k-meshes have 12 to 32 points.", "The Curie–Weiss temperature is much rougher than an ordering temperature, and can have the wrong sign where couplings compete.", "A coupling's neighbours are the number of such pairs that an atom of its first site has, on average.", "With the same couplings, quantum spins S would have mean-field and Curie–Weiss temperatures (S + 1)/S times as large as these classical ones.", "For Cr, Mn, Fe and Ni, r²SCAN's couplings are about 1.2 to 2.2 times too strong (judging by Alaei et al., arXiv:2504.15764). Classical spins order too low, which partly hides that in the temperature.", "The values leave out spin–orbit coupling.", "The remaining notes are on the crystal's structure and ground state.", "Nearly all the compounds of Fr from which the hull is built are copies of like elements' compounds, so a missing competing phase is likelier than usual.", "Without a U, the gap in r²SCAN+rVV10 of a compound with moments on an open d shell can be several times too narrow.", "With spin–orbit coupling a gap in r²SCAN+rVV10 is usually too narrow, so it needn't be nearer the real one than the gap without.", "r²SCAN+rVV10 can choose the wrong magnetic order, or give one to a crystal that really has none."], "caution": "Some of these results are doubtful; see the notes after them.", "structure": {"cell": {"a": 7.632, "c": 15.274}, "sites": [["Fr", "8i", 0.1942, 0.1942, 0.3565], ["Cr", "2a", 0, 0, 0], ["Te", "8i", 0.1913, 0.1913, 0.0987]], "relaxed_in": "r²SCAN+rVV10", "starting_structure": "a guess, made by putting other elements into another crystal's structure, with its cell estimated from like compounds, by learned potentials and a fit to DFT's volumes"}, "values": {"neel_temperature_K": 6.2, "mean_field_temperature_K": 15, "curie_weiss_temperature_K": -19, "model_keeps_the_order": true, "magnon_bandwidth_meV": 4.4, "fastest_magnon_speed_km_per_s": 3.6, "mean_spins_with_what_they_induce_μB": {"Cr": 2.0}, "chief_couplings": [{"pair": "Cr–Cr", "distance_Å": 7.63, "neighbours": 4, "spins": "opposed", "J_meV": -0.96}, {"pair": "Cr–Cr", "distance_Å": 9.35, "neighbours": 8, "spins": "half opposed", "J_meV": -0.15}]}, "ground_state": {"method": "r²SCAN+rVV10", "program": "dft", "energy_above_hull_meV_per_atom": 63, "magnetic_order": "antiferromagnetic"}, "notes_on_the_results": {"notes": ["They are fitted to E = −Σ J e·e over pairs of unit vectors, so a positive J favours parallel spins. There are 2 couplings, out to 9.4 Å, which take in those of longer bonds. The fit misses the energies by 0.03 meV per spin, where those energies span 4.4 meV per spin.", "All of one atom's couplings add up to: Cr +3.83 meV. In such a sum each counts as positive where it favours this order. In the model, parallel spins lie 4.4 meV per spin above this order, with the structure held.", "In the model this order is stable against every small turn, so no spiral, canting or other order lies lower.", "In one direction its order has next to no stiffness, since its layers or chains are hardly coupled or since couplings cancel, and a lone layer or chain of such spins never quite orders. So the Monte Carlo's figure is only an estimate: the temperature at which the order spreads across the finite sample that was simulated, or across one of its layers. Whether and where the real crystal orders would depend on its anisotropy and on quantum fluctuations, which are left out.", "The magnons are from linear spin-wave theory without anisotropy. The long waves' speed in the slowest direction couldn't be settled.", "The remaining notes are on the crystal's structure and ground state.", "The ground state's band edges weren't searched for again with spin–orbit coupling, so its gap with that may be too wide."]}, "run_times": {"this_property": ["r²SCAN+rVV10 single point, 10 runs (spin-polarised): from 92 s (18 atoms, 32 k-points) to 11 min (36 atoms, 15 k-points) on 16 vCPUs, summing to 44 min.", "UppASD, classical Heisenberg Monte Carlo temperature scan with the model's ground state and spin waves (2 spins and 12 couplings per cell, supercells of some thousands of spins): 22 s on 16 vCPUs (Intel Xeon).", "Together these used 12 vCPU-hours."]}}